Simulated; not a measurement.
{"formula": "Sc2PtAs", "space_group": "Amm2", "property": "relaxed structure and formation energy", "method": {"name": "r²SCAN", "program": "our DFT code", "known_error": "On compounds other than oxides and halides in our tests, it missed measured formation enthalpies by 0.06 eV per atom and volumes by 1.6% on average. Its competing phases and elements may have used any of our builds. Put on one zero, their energies agreed within 0.13 meV per atom in nine of ten, but about one magnetic run in fifty ended in another state."}, "notes": ["A learned potential took the relaxation's first steps, and DFT finished it. No distortion of lower symmetry was looked for, except any that an order of spins or orbitals brings, so the crystal may be unstable against one.", "The values with spin–orbit coupling rest on a further run, with no atom moved. All the others leave it out. In our tests on six compounds, our DFT code and VASP differed by 0.01 eV per atom on average in the coupling's effect on the formation energy.", "The hull is built from a list of measured and predicted phases of these elements, in the same method. Most of those were relaxed by a learned potential and then loosely by DFT, which in a few left the potential's cell as it was.", "In our tests the cohesive energies of 22 transition metals missed by 0.4 eV per atom on average, and a compound carries its elements' errors in proportion.", "The states at the Fermi level are averaged over about 0.1 eV.", "A label such as Sc1 counts that element's sites, in the structure's order.", "The formation energy is relative to hcp Sc (ferromagnetic in r²SCAN, unlike the real metal; the moments lower that metal by about 40 meV per Sc atom), fcc Pt and black As (not its usual form).", "Our list of phases has no other structure of this formula, so none was compared."], "structure": {"cell": {"a": 3.999, "b": 3.735, "c": 10.171}, "sites": [["Sc", "2a", 0, 0, 0], ["Sc", "2b", 0.5, 0, 0.2827], ["Pt", "2a", 0, 0, 0.7365], ["As", "2b", 0.5, 0, 0.556]], "relaxed_in": "r²SCAN", "before_relaxation": {"source": "a calculated one from the Alexandria database", "space_group": "Amm2", "cell": {"a": 4.042, "b": 3.72, "c": 10.207}, "sites": [["Sc", "2a", 0, 0, 0], ["Sc", "2b", 0.5, 0, 0.2829], ["Pt", "2a", 0, 0, 0.7357], ["As", "2b", 0.5, 0, 0.5556]]}}, "values": {"formation_energy_eV_per_atom": -1.362, "energy_above_hull_meV_per_atom": 95, "cohesive_energy_eV_per_atom": 5.51, "band_gap_eV": 0.0, "states_at_fermi_level_per_eV_per_atom": 0.36, "unenhanced_sommerfeld_coefficient_mJ_per_K2_per_mol_of_atoms": 0.84, "density_g_per_cm3": 7.87, "volume_Å3_per_atom": 18.99, "magnetic_order": "none", "formation_energy_with_spin_orbit_eV_per_atom": -1.349, "band_gap_with_spin_orbit_eV": 0.0, "states_at_fermi_level_with_spin_orbit_per_eV_per_atom": 0.35, "dimensions_of_bonding": 3, "is_polar": true, "nearest_neighbours_Å": {"Sc–Pt": 2.68, "Pt–As": 2.71}, "neighbours": {"Sc1": "3 Pt (1 at 2.68 and 2 at 3.05 Å), 4 As at 2.79 Å and 6 Sc (2 at 3.50 and 4 at 3.52 Å)", "Sc2": "4 Pt at 2.78 Å, 3 As (1 at 2.78 and 2 at 2.97 Å) and 6 Sc (2 at 3.50 and 4 at 3.52 Å)", "Pt": "7 Sc (1 at 2.68, 4 at 2.78 and 2 at 3.05 Å) and 2 As at 2.71 Å", "As": "2 Pt at 2.71 Å and 7 Sc (1 at 2.78, 4 at 2.79 and 2 at 2.97 Å)"}, "shortest_distances_of_other_pairs_Å": {"Pt–Pt": 3.74}, "lowest_mixture_of_other_formulas": [{"formula": "ScAs", "space_group": "Fm-3m", "share_of_atoms": 0.5, "formation_energy_eV_per_atom": -1.593, "structure_is_from": "the Materials Project"}, {"formula": "ScPt", "space_group": "Cmcm", "share_of_atoms": 0.5, "formation_energy_eV_per_atom": -1.32, "structure_is_from": "OQMD"}], "energy_above_that_mixture_meV_per_atom": 95}, "notes_on_the_results": {"notes": ["Through its 4 As, Sc1 shares edges with 6 Sc, and corners with 12 Sc (Sc–As–Sc 78 to 156°). Through its 3 As, Sc2 shares edges with 2 Sc, and corners with 14 Sc (Sc–As–Sc 78 to 141°). That count leaves out Pt.", "The ScPt in the mixture lies 15 meV per atom below a measured form, which is in space group Pm-3m (COD 1523662).", "No lower state came from starting with parallel spins."]}, "run_times": {"relaxation_and_ground_state": ["The learned potential PET-MAD, first guess at the structure, which DFT may not use (4 atoms): 12 s on 4 vCPUs (Intel Xeon).", "Our DFT code, r²SCAN single point, 4 runs (4 atoms): from 9 s (400 k-points, light settings) to 18 s (400 k-points, spin-polarised, light settings) on 4 vCPUs, summing to 53 s.", "Our DFT code, r²SCAN relaxation (4 atoms, 480 k-points, 6 steps): 30 s on 4 vCPUs (Intel Xeon).", "Our DFT code, r²SCAN relaxation (4 atoms, 3,024 k-points, 5 steps): 17 s on 16 vCPUs (AMD EPYC).", "Our DFT code, r²SCAN single point with band energies (4 atoms, 576 k-points, bands at 462 k-points): 23 s on 4 vCPUs (AMD EPYC).", "Our DFT code, r²SCAN single point with density of states (4 atoms, 1,944 k-points): 30 s on 4 vCPUs (Intel Xeon).", "Our DFT code, r²SCAN+SOC single point with density of states (4 atoms, 1,944 k-points): 37 s on 16 vCPUs (AMD EPYC).", "Together these used 24 vCPU-minutes."]}}